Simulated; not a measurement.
{"formula": "Ba2ZrMoO6", "space_group": "I4/mmm", "property": "quasiparticle band gap", "method": {"name": "G₀W₀ from r²SCAN, without phonons or spin–orbit coupling", "program": "VASP 6.6.1", "known_error": "We have no test on such magnets, and in our tests on 16 magnetic insulators of 3d metals, G₀W₀ from r²SCAN missed the measured gap, mostly an optical one, by 0.35 eV on average and by 1.1 at worst, and was usually too narrow, but in one more, which r²SCAN leaves nearly without a gap, it was 2.3 eV too narrow."}, "notes": ["The remaining notes are on the crystal's structure and ground state.", "The gap in r²SCAN+U may be too narrow, but a U on Mo or W can also open a gap in a crystal that is really a metal.", "r²SCAN+U can choose the wrong magnetic order, or give one to a crystal that really has none.", "With a U, an order of the d orbitals can distort a crystal far more than it really does."], "caution": "The crystal's structure or ground state is in some doubt; see the notes after the results.", "structure": {"cell": {"a": 5.826, "c": 8.394}, "sites": [["Ba", "4d", 0, 0.5, 0.25], ["Zr", "2a", 0, 0, 0], ["Mo", "2b", 0, 0, 0.5], ["O", "4e", 0, 0, 0.2487], ["O", "8h", 0.2553, 0.2553, 0]], "relaxed_in": "r²SCAN+U (U = 2.7 eV on Mo)", "starting_structure": "a calculated one from the Alexandria database"}, "values": {"band_gap_eV": null}, "ground_state": {"method": "r²SCAN+U", "program": "our DFT code", "energy_above_hull_meV_per_atom": 2, "band_gap_eV": 0.72, "magnetic_order": "antiferromagnetic"}, "notes_on_the_results": {"notes": ["G₀W₀ gives no result, since VASP's run in r²SCAN ended with no gap, and so would screen the crystal as a metal.", "The remaining notes are on the crystal's structure and ground state.", "The crystal's relaxation began in space group Fm-3m with 10 atoms in the primitive cell, and didn't keep that symmetry.", "Against the structure on which the magnetic orders were first compared, the lowest one's relaxation strains the crystal by up to 1.4%."]}, "run_times": {"this_property": ["VASP, ground state for G₀W₀, unfinished (20 atoms, 2 k-points): 2.4 min on 16 vCPUs (AMD EPYC)."]}}